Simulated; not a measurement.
{"formula": "Ti5WAl4", "space_group": "P4/mmm", "property": "relaxed structure and formation energy", "method": {"name": "r²SCAN", "program": "dft", "known_error": "On alloys and other crystals with few anions or none in our tests, it missed measured formation enthalpies by 0.05 eV per atom and volumes by 1.5% on average. Its competing phases and elements may have used any of our builds. Put on one zero, their energies agreed within 0.13 meV per atom in nine of ten, but about one magnetic run in fifty ended in another state."}, "notes": ["A learned potential took the relaxation's first steps, and DFT finished it. No distortion of lower symmetry was looked for, except any that an order of spins or orbitals brings, so the crystal may be unstable against one.", "The values with spin–orbit coupling rest on a further run, with no atom moved and the spins started along c. All the others leave it out.", "The hull is built from a list of measured and predicted phases of these elements, in the same method. Most of those were relaxed by a learned potential and then loosely by DFT, which in a few left the potential's cell as it was.", "In our tests the cohesive energies of 22 transition metals missed by 0.4 eV per atom on average, and a compound carries its elements' errors in proportion.", "The states at the Fermi level are averaged over about 0.1 eV.", "A label such as Ti1 counts that element's sites, in the structure's order.", "The formation energy is relative to ω-Ti (lower in r²SCAN than its usual form), bcc W and fcc Al.", "Our list of phases has no other structure of this formula, so none was compared.", "r²SCAN can give a metal moments that are too large, or that the real one lacks, and can choose the wrong order."], "caution": "Some of these results are doubtful; see the notes after them.", "values": {"formation_energy_eV_per_atom": -0.317, "energy_above_hull_meV_per_atom": 67, "cohesive_energy_eV_per_atom": 4.89, "band_gap_eV": 0.0, "states_at_fermi_level_per_eV_per_atom": 0.52, "unenhanced_sommerfeld_coefficient_mJ_per_K2_per_mol_of_atoms": 1.23, "density_g_per_cm3": 5.48, "volume_Å3_per_atom": 16.09, "magnetic_order": "antiferromagnetic", "kind_of_order_is_decided_in_this_method": false, "net_moment_μB_per_formula_unit": 0.0, "formation_energy_with_spin_orbit_eV_per_atom": -0.312, "band_gap_with_spin_orbit_eV": 0.0, "states_at_fermi_level_with_spin_orbit_per_eV_per_atom": 0.53, "dimensions_of_bonding": 3, "is_polar": false, "nearest_neighbours_Å": {"Ti–Al": 2.74, "Ti–W": 2.74}, "neighbours": {"Ti1": "8 Al at 2.74 Å and 6 Ti (2 at 2.95 and 4 at 3.29 Å)", "Ti2": "8 Al (4 at 2.76 and 4 at 2.79 Å) and 6 Ti (1 at 2.95, 1 at 3.05 and 4 at 3.29 Å)", "Ti3": "4 W at 2.74 Å, 4 Al at 2.77 Å and 6 Ti (1 at 2.89, 1 at 3.05 and 4 at 3.29 Å)", "W": "8 Ti at 2.74 Å, 2 Al at 2.96 Å and 4 W at 3.29 Å", "Al1": "8 Ti (4 at 2.74 and 4 at 2.76 Å) and 2 Al at 2.91 and 3.03 Å", "Al2": "8 Ti (4 at 2.77 and 4 at 2.79 Å), 1 W at 2.96 Å and 1 Al at 3.03 Å"}, "lowest_mixture_of_other_formulas": [{"formula": "TiAl", "space_group": "P4/mmm", "share_of_atoms": 0.6, "formation_energy_eV_per_atom": -0.444, "structure_is_from": "the Materials Project"}, {"formula": "Ti2WAl", "space_group": "P4/mmm", "share_of_atoms": 0.4, "formation_energy_eV_per_atom": -0.294, "structure_is_from": "OQMD"}], "energy_above_that_mixture_meV_per_atom": 67}, "structure": {"cell": {"a": 3.287, "c": 14.894}, "sites": [["Ti", "1a", 0, 0, 0], ["Ti", "2g", 0, 0, 0.198], ["Ti", "2g", 0, 0, 0.4031], ["W", "1d", 0.5, 0.5, 0.5], ["Al", "2h", 0.5, 0.5, 0.0978], ["Al", "2h", 0.5, 0.5, 0.3014]], "relaxed_in": "r²SCAN", "before_relaxation": {"source": "a calculated one from the Alexandria database", "space_group": "P4/mmm", "cell": {"a": 3.281, "c": 15.017}, "sites": [["Ti", "1a", 0, 0, 0], ["Ti", "2g", 0, 0, 0.1976], ["Ti", "2g", 0, 0, 0.4032], ["W", "1d", 0.5, 0.5, 0.5], ["Al", "2h", 0.5, 0.5, 0.0975], ["Al", "2h", 0.5, 0.5, 0.3017]]}}, "notes_on_the_results": {"notes": ["The magnetic order is undecided, since the lowest states are too close to rank with confidence."]}, "run_times": {"relaxation_and_ground_state": ["The learned potential PET-MAD, first guess at the structure, which DFT may not use (10 atoms): 13 s on 4 vCPUs (AMD EPYC).", "r²SCAN single point, 5 runs (10 atoms): from 8 s (256 k-points, light settings) to 22 s (256 k-points, spin-polarised, light settings) on 4 vCPUs (AMD EPYC), summing to 77 s.", "r²SCAN single point, 9 runs (spin-polarised): from 10 s to 26 s (both of those: 20 atoms, 128 k-points, light settings) on 16 vCPUs (AMD EPYC), summing to 2.4 min.", "r²SCAN relaxation, 3 runs (spin-polarised): from 17 s (10 atoms, 576 k-points, 5 steps) to 37 s (10 atoms, 256 k-points, 13 steps) on 16 vCPUs (AMD EPYC), summing to 83 s.", "r²SCAN single point, 3 runs (20 atoms, 128 k-points, spin-polarised, light settings): 47 to 66 s each on 16 vCPUs (AMD EPYC), summing to 2.9 min.", "r²SCAN single point with band energies (20 atoms, 288 k-points, bands at 100 k-points, spin-polarised): 40 s on 16 vCPUs (AMD EPYC).", "r²SCAN single point with density of states (20 atoms, 81 k-points, 648-point k-mesh for the density of states, spin-polarised): 24 s on 16 vCPUs (AMD EPYC).", "r²SCAN+SOC single point with density of states (20 atoms, 81 k-points, 648-point k-mesh for the density of states): 1.7 min on 16 vCPUs (AMD EPYC).", "Together these used 2.6 vCPU-hours."]}}